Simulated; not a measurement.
{"formula": "K2CoAgH6", "space_group": "P-3m1", "property": "Bader charges", "method": {"name": "r²SCAN, with Bader's analysis of the density", "program": "our DFT code", "known_error": "In our tests on over 100 crystals, our DFT code's and VASP's mean charges of an element differed by 0.01 e in the median, and by about 0.3 e at most, in perchlorates, where our DFT code's match a calculation with all the electrons."}, "notes": ["A Bader charge is not an oxidation state: in a salt it's usually smaller, and in an alloy it also counts how the atoms share the space.", "Our own script averages the atoms' charges, and gives any maximum of the density on a bond between two like atoms of a non-metal or metalloid to those atoms.", "The remaining notes are on the crystal's structure and ground state.", "The gap in r²SCAN is typically 20 to 30% too narrow, by our tests."], "values": {"mean_charges_e": {"K": 0.82, "Co": 0.42, "Ag": 0.2, "H": -0.38}, "mean_basin_volumes_Å3": {"K": 22.3, "Co": 10.7, "Ag": 24.9, "H": 9.7}}, "structure": {"cell": {"a": 5.613, "c": 5.073}, "sites": [["K", "2d", "1/3", "2/3", 0.2173], ["Co", "1a", 0, 0, 0], ["Ag", "1b", 0, 0, 0.5], ["H", "6i", 0.1331, 0.8669, 0.8296]], "relaxed_in": "r²SCAN", "starting_structure": "a calculated one from the Alexandria database"}, "ground_state": {"method": "r²SCAN", "program": "our DFT code", "energy_above_hull_meV_per_atom": 13, "magnetic_order": "none"}, "run_times": {"this_property": ["Our DFT code, r²SCAN single point with Bader charges (10 atoms, 384 k-points): 20 s on 4 vCPUs (Intel Xeon)."]}}